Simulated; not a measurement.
{"formula": "GdAl2", "space_group": "Fd-3m", "property": "relaxed structure and ground state", "method": {"name": "AM05", "program": "VASP 6.6.1", "in_general": "The crystal is relaxed with density functional theory in VASP, a plane-wave PAW code, using AM05, a GGA functional, with spin. DFT starts from a learned potential's guess (PET-MAD or PET-OMat) where that lies near the starting structure, and from the starting structure too where the guess goes far. A few collinear magnetic orders are tried wherever a moment survives, and the relaxation keeps the starting symmetry unless such an order lowers it. All this is at 0 K, for perfectly ordered crystals, without zero-point energy, spin–orbit coupling, a Hubbard U or long-range dispersion forces. VASP gives the energies, forces and stresses, and our own optimiser moves the atoms and the cell, with the stress corrected for the finite cutoff."}, "structure": {"origin_choice": 2, "cell": {"a": 7.834}, "sites": [["Gd", "8a", 0.125, 0.125, 0.125], ["Al", "16d", 0.5, 0.5, 0.5]], "relaxed_in": "AM05", "starting_structure": "a calculated one from the Materials Project", "before_relaxation": {"space_group": "Fd-3m", "origin_choice": 2, "cell": {"a": 7.884}, "sites": [["Gd", "8a", 0.125, 0.125, 0.125], ["Al", "16d", 0.5, 0.5, 0.5]]}}, "values": {"volume_Å3_per_atom": 20.03, "density_g_per_cm3": 5.84, "formation_energy_eV_per_atom": -0.539, "band_gap_eV": 0.0, "magnetic_order": "ferromagnetic", "net_spin_moment_μB_per_formula_unit": 7.35, "largest_atomic_spin_moment_μB": 7.12}, "notes_on_the_results": {"notes": ["Relaxed GdAl₂: space group Fd-3m, 6 atoms in the primitive cell, 20.03 Å³ per atom, 5.84 g/cm³", "Neighbours: Gd has 12 Al at 3.25 Å and 4 Gd at 3.39 Å. Al has 6 Al at 2.77 Å and 6 Gd at 3.25 Å [icosahedron].", "Formation energy: −0.539 eV per atom, from hcp Gd (space group P6_3/mmc, antiferromagnetic in AM05, unlike the real metal) and fcc Al (space group Fm-3m).", "Magnetism: ferromagnetic, with a net moment of 7.35 μB per formula unit (μ₀M = 1.425 T). The moments within atomic spheres, whose radii are about 0.4 of each atom's shortest bond and so grow with it, are Gd 7.12 μB.", "This is the lowest state found from six collinear starts. On the structure relaxed from parallel spins, rougher runs with fewer k-points give the states these energies in meV per Gd, by the share of Gd–Gd pairs that are opposed: parallel, 0; 1/4 at 3.39 Å and 3/4 at 6.50 Å, +16.1; 1/4 at 3.39 Å and 7/12 at 6.50 Å, +17.8; half at 3.39 Å and half at 6.50 Å, +24; all at 3.39 Å and all at 6.50 Å, +27. With the full k-points, and relaxed only where that promised a gain, the best other state lies 18.1 meV per Gd higher. The list leaves out further states, from +35 up.", "Band gap (AM05): none, so it is a metal. The density of states at the Fermi level, averaged over about 0.1 eV, is 0.58 per eV per atom. Its spin polarisation is 39%, in favour of the minority spin."]}, "run_times": {"this_calculation": ["VASP, AM05 single point, 10 runs (spin-polarised): from 14 s (6 atoms, 4×4×4 k-mesh, light settings) to 2.3 min (12 atoms, 256 k-points) on 16 vCPUs, summing to 9.0 min.", "VASP, AM05 single point (24 atoms, 64 k-points, spin-polarised, light settings): 6.0 min on 32 vCPUs (Intel Xeon).", "The learned potential PET-OMat, finite-difference Hessian to precondition DFT's relaxation (6 atoms): 8 s on 4 vCPUs (Intel Xeon).", "VASP, AM05 relaxation (6 atoms, 6×6×6 k-mesh, spin-polarised, 3 steps): 1.7 min on 16 vCPUs (AMD EPYC).", "VASP, AM05 single point with band energies (6 atoms, 8×8×8 k-mesh, bands at 45 k-points, spin-polarised): 51 s on 16 vCPUs (Intel Xeon).", "Together these used 6.3 vCPU-hours."]}}